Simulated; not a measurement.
{"formula": "HfSbTe", "space_group": "Immm", "property": "orbital make-up of the electronic states", "method": {"name": "r²SCAN+rVV10, with Löwdin's projections of the states", "program": "our DFT code", "known_error": "In our tests on 61 crystals, our DFT code and VASP agreed within 0.05 eV on a centre and 1 point on a share nine times in ten, but another choice of orbitals often changes a share by 10 to 60% of itself, and typically moves a centre by 0.1 eV, or by 0.3 for an early metal's d and 0.7 for a metal's p."}, "notes": ["Our DFT code projects the states on free atoms' orbitals, made orthogonal by Löwdin's method, and our own script averages over energy, so counts and shares are approximate.", "A shell's centre is the mean energy of the middle 80% of its filled states, over all its element's atoms, and its marks are the means around their 10% and 90% points. Its count includes its share of the bonds, so a formally empty shell has one too.", "Energies are from the Fermi level, and states are counted down to −17 eV. A shell may have gaps between its marks, so its centre is a mean and needn't be a level. Weight in a distant band can pull a mark far out, and the centre too.", "Densities of states are of both spins, and are converged to about 5%, except beside narrow peaks and in dips. Those at the Fermi level are averaged over about 0.1 eV, so beside a steep edge they take in its tail.", "The rest of the states lies in shells that aren't named, such as most elements' outer s, or in no orbital, as between the atoms. Most metals' empty p shells aren't projected on, so their neighbours' counts and shares take in part of that weight.", "These states are calculated without spin–orbit coupling, which would split Hf 5d, Sb 5p and Te 5p."], "values": {"filled_shells": {"Hf 5d": {"electrons_per_atom": 3.1, "centre_eV": -2.65, "lower_mark_eV": null, "upper_mark_eV": -0.7}, "Sb 5s": {"electrons_per_atom": 1.6, "centre_eV": -9.56, "lower_mark_eV": -11.6, "upper_mark_eV": -4.8}, "Sb 5p": {"electrons_per_atom": 3.4, "centre_eV": -3.15, "lower_mark_eV": null, "upper_mark_eV": -1.0}, "Te 5s": {"electrons_per_atom": 1.7, "centre_eV": -11.5, "lower_mark_eV": -12.6, "upper_mark_eV": -8.7}, "Te 5p": {"electrons_per_atom": 4.3, "centre_eV": -3.13, "lower_mark_eV": -5.3, "upper_mark_eV": -1.3}}, "states_at_the_fermi_level_per_eV_per_atom": 0.15, "mean_states_per_eV_per_atom_in_ranges_from_the_fermi_level": {"−1.5 to 0 eV": 0.49, "−0.3 to 0 eV": 0.23, "0 to 0.3 eV": 0.12, "0 to 1.5 eV": 0.28}, "shares_at_the_fermi_level_percent": {"Hf 5d": 39, "Sb 5p": 33, "Te 5p": 24, "Te 5s": 1, "Sb 5s": 1, "the rest": 3}, "states_at_the_fermi_level_per_eV_per_atom_of_its_element": {"Hf 5d": 0.17, "Sb 5s": 0.003, "Sb 5p": 0.15, "Te 5s": 0.003, "Te 5p": 0.11}}, "structure": {"cell": {"a": 3.886, "b": 5.757, "c": 13.444}, "sites": [["Hf", "4i", 0, 0, 0.3719], ["Sb", "4g", 0, 0.2429, 0], ["Te", "4j", 0.5, 0, 0.2093]], "relaxed_in": "r²SCAN+rVV10", "starting_structure": "a calculated one from the Alexandria database"}, "ground_state": {"method": "r²SCAN+rVV10", "program": "our DFT code", "energy_above_hull_meV_per_atom": 0, "magnetic_order": "none"}, "notes_on_the_results": {"notes": ["Part of Hf 5d lies far down, among the s bands, which pull its lower mark down to −8.2 eV, so that isn't given as a value.", "Part of Sb 5p lies far down, among the s bands, which pull its lower mark down to −7.2 eV, so that isn't given as a value.", "Within 1.5 eV of the Fermi level the density of states, per eV and atom and averaged over about 0.1 eV, is highest (0.91) at the lower end of that range. Within 1.5 eV of the Fermi level it is lowest (0.11) at +0.30 eV.", "The remaining notes are on the crystal's structure and ground state.", "Spin–orbit coupling takes the ground state's density of states at the Fermi level from 0.15 to 0.11 per eV per atom."]}, "run_times": {"this_property": ["Our DFT code, r²SCAN+rVV10 single point with density of states (6 atoms, 10×10×10 k-mesh, 18×18×18 k-mesh for the density of states): 45 s on 16 vCPUs (AMD EPYC)."]}}